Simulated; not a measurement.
{"title": "A matched pair for the selective deposition of Mo: MoO₂Cl₂, with no inhibitor, on Cu(110) and on HfO₂", "precursor": "MoO₂Cl₂ [dichlorodioxomolybdenum]", "co-reactant": "H₂ [hydrogen]", "series": ["Selective deposition: MoO₂Cl₂ [dichlorodioxomolybdenum], with no inhibitor, on two surfaces. The first is each member in turn, and the second is amorphous HfO₂ with 6.7 OH per nm²"], "method": "Plane-wave PAW DFT, on periodic slabs. Learned potentials quenched any glass and proposed the poses and paths, and r²SCAN+rVV10 refined the lowest, so it gives the structures, bond lengths and charges. The other functionals' energies are single points on those structures, with hybrids only where the slab has a gap. A lower pose or path may exist, and only a few sorts of first reaction were searched.", "known_errors": "Such calculations failed our test of whether they predict a measured selectivity. A kinetic rule, which we fixed beforehand, turned their energies into a call of growth on one surface, on the other, or with no selectivity. It was right for 22 of 50 published cases (44%), where always saying “no selectivity” is right for 25. Of the 25 selective cases it got 6 and had 3 backwards, and it called 9 of the other 25 selective. Where all the functionals agreed it was right for 19 of 38. On 24 further cases it got 11, as does that same guess. This tests the slabs, the energies and that rule together, and says nothing of any one energy's accuracy. The simpler comparisons of rates that are given here weren't tested themselves, and neither they nor the methods' agreement should be read as a forecast of whether or where a film grows. Each surface is one small, ideal patch, which is taken to stay as it is. A rate is that of the most reactive site that was found, however scarce, so a face with few such sites can seem as reactive as one with many. Steps, grain boundaries, dirt, later reactions, the precursor's decomposition in the gas and the growth of nuclei are left out, so a ratio of first steps' rates isn't a film's selectivity. This method's transition states missed our check against measurements: r²SCAN+rVV10 put 18 of 19, mostly of small molecules on silicon and metals, lower against the gas than experiments do, and was off by 0.38 eV on average (76% of their mean size, or 3.7 decades in a rate at 250 °C), and rev-vdW-DF2 by 0.30 eV (59%). A second check judged r²SCAN+rVV10's mean errors by pass marks that we fixed beforehand. Its measurements are mostly of small molecules, and its desorptions mostly of weakly bound ones, near 200 K. The 55 free-energy barriers to desorption from metals were 22% off, mostly too high, which passes, but is no better than guessing one value for all (rev-vdW-DF2 was 30% off, mostly too low, and misses). Without Au and Ag r²SCAN+rVV10's error is 32%, which would miss. The 31 on bare oxides and graphite were 18% off, which passes (rev-vdW-DF2 was 29% off, and misses). The 20 prefactors of desorption were 1.5 decades off, mostly too high, which only just passes, but is no better than guessing one value for all. The 16 free-energy barriers to a first reaction on metals were 26% off, mostly too low, which misses (rev-vdW-DF2 was 26% off, mostly too low, and misses). The 14 free-energy barriers to a layer's decomposition on metals were 51% off, mostly too high, which misses, and is no better than guessing one value for all (rev-vdW-DF2 was 50% off, and misses). The worst was four times too high, in a perfect layer that left its fragments no free site, and 3 more layers gave no value. The 10 chances that a precursor reacts at a collision were 4.2 decades off, too high in 8, which misses, and is no better than guessing one value for all (rev-vdW-DF2 was 4.0 decades off, too high in 8, and misses). About half of those references are our estimates from the dose that saturates a face, whereas the calculation is for its best site. The 12 chances that H₂ or CH₄ reacts at a collision with a metal were 1.6 decades off, too high in 12, which passes (rev-vdW-DF2 was 1.0 decades off, too high in 10, and passes). The 43 full layers' densities were 27% off, which misses. On metals the outcome was right for 42 of 43 molecules that react on heating, and 18 of 27 that leave whole, which misses. Another 5 of its slowest cases hadn't ended. No rate was checked for a precursor of Mo, Ru or Hf, on a native oxide, or for any precursor on a layer.", "definitions": "Energies are electronic ones, in eV, with no zero-point term. A binding energy, a top and a reaction energy count from the surface and the molecule apart, and are negative where they lie lower. A reaction's top is its highest saddle, or what stands in for one, and its products may lie higher still. Its barrier is that top above the whole molecule's bound state, as it's given. No barrier was searched between that state and the gas or a path's start, so the desorption barrier is taken as the binding's size. A reaction's values are those of the site where its path was followed, and its product may lie lower at another. A table of the fastest reaction's rates takes each method's own fastest at each temperature. A star marks what is bound to the surface, and ·H a molecule or ligand that has taken up a hydrogen.", "rates": {"about": "Rates are by transition-state theory, from each named method's energies on r²SCAN+rVV10's structures, with a value for each temperature. The spread is the range of the methods' logarithms. rev-vdW-DF2 and optB88-vdW are close kin, so their agreement shows little. Gases are ideal, with their translation, rigid rotation, symmetry number and spin. Calculated vibrations are r²SCAN+rVV10's harmonic ones, of the whole molecule and of the surface's light atoms that it engages. A small imaginary one counts as real, and any under 50 cm⁻¹ is raised to that. Estimated vibrations come from a rule of ours, which turns a gas's rigid motions into soft vibrations and is fitted to calculated ones, so their prefactors are only typical ones. On 919 calculated states, most of them outside that fit, it misses the free energy's thermal part by 12% on average (about 13-fold in a rate at 280 °C), and by far more with bulky ligands, so it's shifted to match a like calculated state where there is one. Where H₂ meets a precursor's fragment, the estimate for a top or an added product is instead the median of the like calculated ones, which misses those by 7% on average. Every site is taken to cover 0.2 nm², to match the calculated one, to ignore its neighbours and to trap each molecule that strikes it while it's empty. Desorption follows from that by detailed balance. “At once” marks a constant over kT/h, about 10¹³ s⁻¹, where this theory fails and no spread is given. A reaction's rate is how fast an unreacted site is converted for good, if that were its only reaction. A product can fall back until its by-product leaves, or until a further step uses it up, which is assumed to take a second. Only the time that a site spends unreacted is counted, so a rate can exceed that step's. A reaction with no barrier, whose product lies below the bound molecule, is taken straight from the gas, with no wait as that molecule, so its rate is an upper limit. An H atom that splits off an arriving molecule on a metal is assumed not to return. The rate includes the wait for a molecule, so it can't exceed the collisions, and methods that all reach that limit may still differ on the barrier. Tunnelling, other conformers and a weakly bound molecule's free gliding are left out, so the spread isn't the whole error. These are single steps on an ideal face, and not rates of growth.", "celsius": [250, 400, 550], "pressures_Pa": {"precursor": 10, "co-reactant": 100}}, "surfaces": {"Cu(110)": {"is": "bare Cu(110)", "work_function_eV": {"r²SCAN+rVV10": 4.54}}, "HfO₂": {"is": "amorphous HfO₂ with 6.7 OH per nm²", "note": "This is one patch of 1.2 nm² of one glass, whose sites differ from each other and from other patches'.", "slab's_band_edges_from_the_vacuum_eV": {"r²SCAN+rVV10": {"highest_filled": -5.69, "lowest_empty": -1.4}, "HSE06-D3(BJ)": {"highest_filled": -6.39, "lowest_empty": -1.07}}}}, "precursor_on_the_clean_surfaces": {"Cu(110)": {"cell": "1.08 nm², 72 atoms before the gas, 4×4 k-points and 540 eV", "doubts": ["Some of these results are doubtful; see the notes after them."], "whole_molecule": {"held_by": "4 bonds between its Cl and the face's Cu, 5 bonds between its Mo and the face's Cu and 2 bonds between its O and the face's Cu", "shortest_distances_Å": {"its Cl to the face's Cu": 2.25, "its Mo to the face's Cu": 2.68, "its O to the face's Cu": 1.94}, "its_most_stretched_bond": "Mo–Cl, by 19%", "bader_charge_of_the_bound_molecule_e": -1.21, "binding_energy_eV": {"r²SCAN+rVV10": -2.91, "rev-vdW-DF2": -2.04, "optB88-vdW": -2.02, "spread": "0.89 eV (31%)"}, "vibrations": "calculated", "desorption": {"log10_prefactor_per_second_at_400_C": 17.3, "log10_rate_constant_per_second": {"r²SCAN+rVV10": [-9.5, -3.5, 0.3], "rev-vdW-DF2": [-1.2, 3.0, 5.6], "optB88-vdW": [-1.0, 3.1, 5.7], "spread": [8.5, 6.6, 5.4]}}}, "fastest_reaction_by_r²SCAN+rVV10_at_400_C": {"equation": "MoO₂Cl₂ → MoO₂Cl* + Cl*", "doubts": ["Some of these results are doubtful; see the notes after them."], "sort": "scission of its Mo–Cl bond", "bader_charge_of_the_gas's_atoms_at_its_end_e": -1.32, "reaction_energy_eV": {"r²SCAN+rVV10": -3.12, "rev-vdW-DF2": -2.2, "optB88-vdW": -2.19, "spread": "0.93 eV (30%)"}, "vibrations": "calculated", "notes_on_the_results": {"doubts": ["No barrier was found on the path to its product, so its rate is an upper limit.", "Its reaction energy is that of a lower form of the product, to which no way was calculated."]}}, "log10_rate_of_the_fastest_reaction_per_site_per_second": {"r²SCAN+rVV10": [4.2, 4.2, 4.1], "rev-vdW-DF2": [4.2, 2.5, -0.3], "optB88-vdW": [4.2, 2.4, -0.4], "spread": [0.0, 1.8, 4.5]}, "notes_on_the_results": {"doubts": ["The single point of the bound molecule has a force of 0.23 eV/Å, where the run that made its structure had 0.02. That run had no spin, and the single point has moments."]}}, "HfO₂": {"cell": "1.19 nm², 105 atoms before the gas, 1×1 k-points and 540 eV", "doubts": ["Some of these results are doubtful; see the notes after them."], "whole_molecule": {"held_by": "2 bonds between its Mo and the face's O, 1 bond between its O and the face's Hf, 1 hydrogen bond between its Cl and the face's H and 1 hydrogen bond between its O and the face's H", "shortest_distances_Å": {"its Mo to the face's O": 2.07, "its O to the face's Hf": 2.21, "its Cl to the face's H": 2.14}, "its_most_stretched_bond": "Mo–Cl, by 9%", "bader_charge_of_the_bound_molecule_e": -0.22, "binding_energy_eV": {"r²SCAN+rVV10": -1.92, "rev-vdW-DF2": -1.5, "optB88-vdW": -1.7, "HSE06-D3(BJ)": -1.88, "ωB97M-V": -1.86, "spread": "0.42 eV (22%)"}, "vibrations": "calculated", "desorption": {"log10_prefactor_per_second_at_400_C": 18.1, "log10_rate_constant_per_second": {"r²SCAN+rVV10": [0.8, 4.7, 7.1], "rev-vdW-DF2": [4.8, 7.8, 9.7], "optB88-vdW": [3.0, 6.4, 8.5], "HSE06-D3(BJ)": [1.3, 5.0, 7.4], "ωB97M-V": [1.4, 5.1, 7.5], "spread": [4.0, 3.1, 2.6]}}}, "fastest_reaction_by_r²SCAN+rVV10_at_400_C": {"equation": "O–H* + MoO₂Cl₂ → O–MoO₂Cl* + HCl", "doubts": ["Some of these results are doubtful; see the notes after them."], "sort": "exchange of its Cl with the face's O–H", "lengths_at_its_top_Å": {"O–H, parting": 1.37, "H–Cl, forming": 1.44, "Mo–O, forming": 1.89}, "barrier_eV": {"r²SCAN+rVV10": 0.59, "rev-vdW-DF2": 0.48, "optB88-vdW": 0.54, "HSE06-D3(BJ)": 0.46, "ωB97M-V": 0.71, "spread": "0.25 eV (42%)"}, "reaction_energy_with_the_by_product_in_the_gas_eV": {"r²SCAN+rVV10": -1.02, "rev-vdW-DF2": -0.77, "optB88-vdW": -0.89, "HSE06-D3(BJ)": -1.1, "ωB97M-V": -1.01, "spread": "0.33 eV (32%)"}, "the_same_with_the_product_settled_to_a_lower_form_which_the_rates_do_not_use_eV": {"r²SCAN+rVV10": -1.22, "rev-vdW-DF2": -0.93, "optB88-vdW": -1.05, "HSE06-D3(BJ)": -1.31, "ωB97M-V": -1.21, "spread": "0.38 eV (31%)"}, "desorption_barrier_of_the_by_product_eV": {"r²SCAN+rVV10": 0.36, "rev-vdW-DF2": 0.33, "optB88-vdW": 0.36, "HSE06-D3(BJ)": 0.38, "ωB97M-V": 0.28, "spread": "0.10 eV (28%)"}, "vibrations": "calculated", "log10_prefactor_per_second_at_400_C": 12.4, "notes_on_the_results": {"doubts": ["An approximate top stands in for its transition state, so its rate is rough.", "Its top is a saddle that a separate search of ours found, and wasn't converged again here."]}}, "log10_rate_of_the_fastest_reaction_per_site_per_second": {"r²SCAN+rVV10": [4.2, 4.2, 4.1], "rev-vdW-DF2": [4.2, 4.2, 4.0], "optB88-vdW": [4.2, 4.2, 4.1], "HSE06-D3(BJ)": [4.2, 4.2, 4.1], "ωB97M-V": [4.2, 4.2, 4.1], "spread": [0.0, 0.0, 0.1]}, "other_reactions": [{"equation": "MoO₂Cl₂ → MoO₂Cl* + Cl*", "doubts": ["Some of these results are doubtful; see the notes after them."], "r²SCAN+rVV10": {"reaction_energy_eV": -1.87}, "notes_on_the_results": {"doubts": ["At 400 °C its product mostly falls back.", "One of its bonds parts where no saddle was located, so its saddle is that of another stage.", "Its saddle is very loose, or another motion's."]}}, {"equation": "O–H* + MoO₂Cl₂ → O–MoOCl₂(OH)*", "doubts": ["Some of these results are doubtful; see the notes after them."], "r²SCAN+rVV10": {"reaction_energy_eV": -1.96}, "notes_on_the_results": {"doubts": ["At 400 °C its product mostly falls back.", "Its reaction energy is that of a lower form of the product, to which no way was calculated."]}}], "notes_on_the_results": {"doubts": ["D3's coefficients for Mo switch near these structures, by a step of about 0.09 eV for each such atom, so HSE06-D3(BJ)'s values are less sure."]}}}, "co_reactant_on_the_clean_surface": {"Cu(110)": {"cell": "1.08 nm², 72 atoms before the gas, 4×4 k-points and 510 eV", "whole_molecule": {"held_by": "no bond or hydrogen bond, going by distances", "shortest_distances_Å": {"its H to the face's Cu": 1.76}, "its_most_stretched_bond": "H–H, by 7%", "bader_charge_of_the_bound_molecule_e": -0.01, "binding_energy_eV": {"r²SCAN+rVV10": -0.17, "rev-vdW-DF2": -0.02, "optB88-vdW": 0.02, "spread": "0.19 eV (112%)"}, "vibrations": "calculated", "desorption": {"log10_rate_constant_per_second": {"r²SCAN+rVV10": ["at once", "at once", "at once"], "rev-vdW-DF2": ["at once", "at once", "at once"], "optB88-vdW": ["at once", "at once", "at once"]}}}, "fastest_reaction_by_r²SCAN+rVV10_at_400_C": {"equation": "H₂ → H* + H*", "doubts": ["Some of these results are doubtful; see the notes after them."], "sort": "scission of its H–H bond", "lengths_at_its_top_Å": {"H–H, parting": 1.34}, "bader_charge_of_the_gas's_atoms_at_its_end_e": -0.58, "barrier_eV": {"r²SCAN+rVV10": 0.45, "rev-vdW-DF2": 0.52, "optB88-vdW": 0.57, "spread": "0.12 eV (27%)"}, "top_eV": {"r²SCAN+rVV10": 0.28, "rev-vdW-DF2": 0.49, "optB88-vdW": 0.59, "spread": "0.31 eV (111%)"}, "reaction_energy_eV": {"r²SCAN+rVV10": -0.62, "rev-vdW-DF2": -0.31, "optB88-vdW": -0.25, "spread": "0.37 eV (60%)"}, "vibrations": "calculated", "log10_prefactor_per_second_at_400_C": 12.6, "notes_on_the_results": {"doubts": ["By r²SCAN+rVV10 at 400 °C its H could return within a second, so its rate holds only if that H is carried off."]}}, "log10_rate_of_the_fastest_reaction_per_site_per_second": {"r²SCAN+rVV10": [1.8, 2.3, 2.7], "rev-vdW-DF2": [-0.3, 0.7, 1.4], "optB88-vdW": [-1.2, 0.1, 0.8], "spread": [3.0, 2.2, 1.9]}}}, "co_reactant_on_what_the_precursor_leaves_at_250_C": {"HfO₂": {"the_fragment": "It's the product of O–H* + MoO₂Cl₂ → O–MoO₂Cl* + HCl. The fragment is taken as given. By r²SCAN+rVV10 at 250 °C and 10 Pa it forms at 10^4.2 s⁻¹ for each site. That first reaction has doubts of its own. An atom that is called the face's may be the fragment's.", "cell": "1.19 nm², 108 atoms before the gas, 1×1 k-points and 540 eV", "doubts": ["Some of these results are doubtful; see the notes after them."], "whole_molecule": {"held_by": "no bond or hydrogen bond, going by distances", "shortest_distances_Å": {"its H to the face's Hf": 3.26}, "bader_charge_of_the_bound_molecule_e": 0.0, "binding_energy_eV": {"r²SCAN+rVV10": -0.11, "rev-vdW-DF2": -0.09, "optB88-vdW": -0.12, "HSE06-D3(BJ)": -0.13, "ωB97M-V": -0.13, "spread": "0.04 eV (36%)"}, "vibrations": "calculated", "desorption": {"log10_prefactor_per_second_at_400_C": 12.9, "log10_rate_constant_per_second": {"r²SCAN+rVV10": [12.9, 12.9, 12.9], "rev-vdW-DF2": ["at once", 13.1, 13.0], "optB88-vdW": [12.8, 12.9, 12.8], "HSE06-D3(BJ)": [12.7, 12.8, 12.8], "ωB97M-V": [12.7, 12.8, 12.8], "spread": [null, 0.3, 0.2]}}}, "fastest_reaction_by_r²SCAN+rVV10_at_400_C": {"equation": "MoO₂Cl* + H₂ → MoHO₂* + HCl", "sort": "transfer of its hydrogen to the fragment's Cl", "lengths_at_its_top_Å": {"H–H, parting": 0.98, "H–Cl, forming": 1.57, "Mo–H, forming": 1.86}, "barrier_eV": {"r²SCAN+rVV10": 1.25, "rev-vdW-DF2": 1.19, "optB88-vdW": 1.25, "HSE06-D3(BJ)": 1.26, "ωB97M-V": 1.45, "spread": "0.26 eV (21%)"}, "top_eV": {"r²SCAN+rVV10": 1.14, "rev-vdW-DF2": 1.1, "optB88-vdW": 1.13, "HSE06-D3(BJ)": 1.13, "ωB97M-V": 1.32, "spread": "0.22 eV (19%)"}, "reaction_energy_with_the_by_product_in_the_gas_eV": {"r²SCAN+rVV10": 1.45, "rev-vdW-DF2": 1.33, "optB88-vdW": 1.4, "HSE06-D3(BJ)": 1.32, "ωB97M-V": 1.21, "spread": "0.24 eV (17%)"}, "desorption_barrier_of_the_by_product_eV": {"r²SCAN+rVV10": 0.41, "rev-vdW-DF2": 0.37, "optB88-vdW": 0.4, "HSE06-D3(BJ)": 0.39, "ωB97M-V": 0.15, "spread": "0.26 eV (63%)"}, "vibrations": "calculated", "log10_prefactor_per_second_at_400_C": 10.5}, "log10_rate_of_the_fastest_reaction_per_site_per_second": {"r²SCAN+rVV10": [-7.9, -5.2, -3.6], "rev-vdW-DF2": [-7.3, -4.9, -3.4], "optB88-vdW": [-7.6, -5.1, -3.5], "HSE06-D3(BJ)": [-7.6, -5.1, -3.5], "ωB97M-V": [-9.5, -6.6, -4.7], "spread": [2.2, 1.7, 1.3]}, "other_reactions": [{"equation": "MoO₂Cl* + H₂ → MoHOCl(OH)*", "r²SCAN+rVV10": {"top_eV": 1.35, "reaction_energy_eV": 0.51}, "notes_on_the_results": {"doubts": ["At 400 °C its product mostly falls back."]}}], "notes_on_the_results": {"doubts": ["D3's coefficients for Mo switch near these structures, by a step of about 0.09 eV for each such atom, so HSE06-D3(BJ)'s values are less sure."]}}}, "comparison": {"about": "These are calculated steps on ideal slabs, and no forecast of whether or where a film grows, even where the methods agree. A rule that we built on such steps called 22 of 50 published cases of selective deposition rightly (44%), where always saying “no selectivity” gets 25. What follows comes from the same states as the rates above. The precursor's uptake is how often an empty site gains it for at least a second. Where the bound molecule stays that long, every collision is assumed to count, less any that a calculated saddle before that state turns back. Otherwise it's the collisions times the chance of its likeliest reaction that leaves its central atom there. It has a range where a product can fall back or carry that atom off, or where the whole molecule, if it ignored its neighbours, would fill most sites but leaves within a second, as the further step that uses that state up takes a second or no time. Where r²SCAN+rVV10 has a by-product leave within that second, its calculated exit is the further step, and gives no range.", "log10_of_the_precursor's_uptake_on_Cu(110)_over_that_on_HfO₂": {"r²SCAN+rVV10": [0.0, 0.0, 0.0], "rev-vdW-DF2": [0.0, "-1.6 to 0.0", "-4.3 to 0.1"], "optB88-vdW": [0.0, "-1.7 to 0.0", "-4.5 to 0.0"], "spread": [0.0, 1.7, 4.5]}, "at_400_C": "By r²SCAN+rVV10, on Cu(110) the precursor binds by 2.9 eV and stays, and is assumed to be taken up at every collision, which is an upper limit, as any barrier on its way in is left out. On HfO₂ the precursor is taken up by reacting (O–H* + MoO₂Cl₂ → O–MoO₂Cl* + HCl), at very roughly 10^4 s⁻¹. On HfO₂ the top is approximate, so the rate is rough. Its calculated uptake is within tenfold on the two by r²SCAN+rVV10, but left undecided between the two by rev-vdW-DF2 and optB88-vdW. It's over 1 s⁻¹ on both by all 3 methods."}}